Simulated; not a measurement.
{"formula": "LiHgPO4", "space_group": "P-42_1m", "property": "second-order optical susceptibility", "method": {"name": "r²SCAN perturbation theory to third order, for the electrons at low frequency with the ions held", "program": "The DFT code, with our own scripts for the figures over directions", "known_error": "In our tests on 17 crystals with gaps over 1.5 eV in r²SCAN, a main entry was typically 15% from the one measured with infrared light and at worst 3 times it, in NaNO₂, and small entries were far rougher."}, "notes": ["The response has local fields but no excitons, and keeps r²SCAN's own gap, which is about 2.5 eV on its k-mesh, though a mesh can miss the band edges.", "d is half of χ⁽²⁾, in Voigt's notation with x, y and z along a, b and c. Symmetry, and Kleinman's at low frequency, gives the entries that aren't listed, and all change sign in the inverted crystal.", "A powder's d is Kurtz and Perry's root mean square over orientations, which ignores phase matching. The largest d is a size, without its sign.", "Miller's ratio is the powder's d over the cube of the mean linear susceptibility.", "The tests that give the known error had no compound of Hg.", "The values leave out spin–orbit coupling.", "The remaining notes are on the crystal's structure and ground state.", "The gap in r²SCAN is typically 20 to 30% too narrow, by our tests."], "values": {"powder_d_pm_per_V": 2.03, "largest_d_with_pump_and_harmonic_polarised_alike_pm_per_V": 2.77, "light_polarised_for_that_d": "at θ = 55° from z and φ = 45° from x", "d_pm_per_V": {"d14": -2.4}, "refractive_indices_for_light_polarised": {"across c": 1.873, "along c": 1.708}, "miller_ratio_pm_per_V": 0.164}, "structure": {"cell": {"a": 4.606, "c": 8.086}, "sites": [["Li", "2a", 0, 0, 0], ["Hg", "2c", 0, 0.5, 0.3363], ["P", "2c", 0, 0.5, 0.7621], ["O", "4e", 0.1836, 0.6836, 0.6396], ["O", "4e", 0.3072, 0.8072, 0.1287]], "relaxed_in": "r²SCAN", "starting_structure": "a measured one from the Crystallography Open Database"}, "ground_state": {"method": "r²SCAN", "program": "dft", "energy_above_hull_meV_per_atom": 0, "magnetic_order": "none"}, "run_times": {"this_property": ["r²SCAN DFPT Raman tensors and χ⁽²⁾ with their ground state (14 atoms, 32 k-points, 144-point k-mesh for the density and further k-points of its own for the field's response): 53 s on 16 vCPUs (AMD EPYC)."]}}